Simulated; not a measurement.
{"formula": "SrMgGaGe2", "space_group": "I-4m2", "property": "optical response and colour of a metal", "method": {"name": "r²SCAN", "program": "dft", "known_error": "In our tests on 21 metals, its reflectance near 633 nm missed the measured one by 4 percentage points in the median, but by 19 to 28 in copper, TiN and AuAl₂, and in an earlier test by 38 in VN."}, "notes": ["The spectrum is that of independent particles, without local fields or spin–orbit coupling. The free electrons' damping isn't calculated, but taken as 0.1 eV. The transitions between bands are smeared by 0.1 eV, and their lifetimes, which would smooth peaks and dips, are left out.", "A reflectance is a flat surface's at normal incidence, and the colour is that of its mirror reflection in daylight. They and ε are means over polarisations. The film is free-standing and has that mean ε, and the sunlight is AM1.5G. The sphere is far smaller than the wavelength, and a value for a range is a mean over photon energy.", "The lowest plasmon is taken as the first energy at which ε₁ rises through zero with an ε₂ under 2, or under 5 if that zero is sharp. The strongest peak of energy loss can lie far higher. Over 8 eV ε₁ often grazes zero, so the plasmon can be many eV wide, and another zero could have counted. Its energy hasn't been tested against measurement."], "values": {"unscreened_plasma_energy_of_free_electrons_eV": 4.53, "least_unscreened_plasma_energy_over_polarisations_eV": 3.17, "polarisation_of_plasmon_and_onset": "along c", "lowest_plasmon_eV": 13.36, "interband_onset_eV": null, "reflectance_percent": {"450 nm": 55, "550 nm": 54, "633 nm": 48, "650 nm": 47}, "permittivity_at_633_nm": {"ε1": 10, "ε2": 20}, "interband_ε2": {"0.5 eV": 23, "0.75 eV": 20, "1 eV": 10, "1.25 eV": 16, "1.5 eV": 15, "2 eV": 21, "3 eV": 18, "5 eV": 6.2}, "colour_CIELAB": {"L*": 78, "a*": -2, "b*": -3, "C*": 3}, "sunlight_absorbed_by_an_opaque_piece_percent": 48, "daylight_through_a_10_nm_film_percent": 20, "width_of_hyperbolic_range_eV": 0.0, "absorption_of_a_small_sphere_in_water_um2_per_um3": {"400 to 700 nm": 9.7, "700 to 1350 nm": 6.0}, "mean_interband_ε2_from_800_to_2500_nm": 16}, "structure": {"cell": {"a": 4.326, "c": 11.962}, "sites": [["Sr", "2a", 0, 0, 0], ["Mg", "2c", 0, 0.5, 0.25], ["Ga", "2d", 0, 0.5, 0.75], ["Ge", "4e", 0, 0, 0.3859]], "relaxed_in": "r²SCAN", "starting_structure": "a calculated one from the Alexandria database"}, "ground_state": {"method": "r²SCAN", "program": "dft", "energy_above_hull_meV_per_atom": 52, "magnetic_order": "none"}, "notes_on_the_results": {"notes": ["The free electrons' plasma energy is 4.53 eV (3.2 across c and 6.4 along c). The plasmon is given for light polarised along c, where the crystal conducts best. That polarisation's ε₁ first rises through zero at 1.49 eV, but with an ε₂ of 22 that is too damped to count as a plasmon. The lowest zero that is sharp, or has little loss, is the plasmon at 13.36 eV.", "Up to 8 eV, the mean ε₂ of the transitions between bands has a local peak of 22 at 2.2 eV. For light polarised along c, the ε₂ of the transitions between bands is already over 1 at 0.3 eV, the lowest energy that is looked at, so no onset is given. A clear window, in which it stays under 1 just above the plasmon, is looked for only where the plasmon lies under 5 eV.", "At 633 nm, by axis, ε is 14 + 13i across c and 3.9 + 35i along c. Depending on the polarisation, it reflects 42% across c and 61% along c, a contrast of 18 points by the unrounded values.", "Between 0.5 and 5 eV, a small sphere of it in water absorbs with its most prominent peak at 0.95 eV, where its cross-section for each volume is 7.4 μm² per μm³ and ε is −0.32 + 10i for the polarisation that absorbs most. By 5 eV that cross-section has risen further, to 72. The sphere's plasmon needs ε₁ near −3.5 and a small ε₂.", "From 2.03 eV to 3.56 eV, ε₁ is negative for one polarisation and positive for another, and that is the widest of several such stretches. But to count as hyperbolic it has to be larger in size than ε₂ in both, and no such range is 0.05 eV wide. Within that stretch it comes nearest at 2.74 eV, where ε is 8.4 + 21i across c and −9.8 + 24i along c."]}, "run_times": {"this_property": ["r²SCAN single point with independent-particle optics (5 atoms, 512 k-points, 69 bands, k·p interpolation between the k-points): 55 s on 4 vCPUs (AMD EPYC)."]}}